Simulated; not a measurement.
{"material": "amorphous SiO₂/largely crystalline HfO₂ with an oxide layer of 50% Ba and 50% Sr", "family": "dipole layers between amorphous silica and largely crystalline hafnia", "design": {"dopant": "Ba", "codopant": "Sr", "share": 50}, "added_cations_1e14_per_cm2": {"Ba": 3.63, "Sr": 3.63}, "method": "Learned potentials made this structure. NEP89 quenched the two films, and PET-MAD relaxed them, and then, with every mass set to 25 u, melted the middle of the stack at 5000 K, held it at 3200 K for 4.5 ps, cooled it to 1400 K in 9 ps and then to 100 K, and relaxed it. r²SCAN at 500 eV (PAW, Γ point, dipole correction) then relaxed it for up to 12 steps, towards 0.12 eV/Å. Atoms tagged 0 stayed where the potentials put them, and those tagged 2 moved as one body. The undoped stacks' and crystalline oxides' values were calculated beforehand in the DFT code, with the same PAW files. A threshold shift is the vacuum step of a blank, which is the same stack with a layer of HfO₂, less this stack's.", "check_against_measurements": "This method missed its check: for six elements, differences between mean shifts were 0.32 V off, where 0.25 was allowed and predicting no change gives 0.44. That supports a large change's direction, and not its size. The other quantities are unchecked. No measured shift was compared for Ba. Measured with Sr alone, in other stacks: the most negative of five caps of unknown dose (Kirsch et al., Applied Physics Letters, 2008), whose shifts were 0.25 to 0.6 V in size (Sivasubramani et al., VLSI Symposium 2007).", "limits": "There is no silicon channel, gate metal or fixed charge, and the layer was put at the interface by hand. The potentials have no explicit long-range electrostatics. PET-MAD's energies favour large dipoles more than r²SCAN's do, so it probably exaggerates differences between layers. The slab's free faces can set its gap. The melt's height is fixed by an assumed volume for each oxide, which the added thickness mostly repeats.", "note": "This is one small glass. Its step scatters from glass to glass by 0.6 to 1.2 V, depending on the layer, so only the mean of many is a prediction. A state's shares are as the DFT code divides it among the atoms, and another division would give other shares.", "zero_of_the_shifts": "The blank only adds HfO₂ to HfO₂, which should shift nothing, yet its vacuum step lies 0.26 ± 0.05 V from that of the stack with no layer, for an unknown cause. So the zero of these shifts is unsure by about that much, and those from the blank were mostly more negative than the measured ones.", "threshold_shift_of_all_cells_V": {"mean": -1.174, "standard_error": 0.09, "cells": 127, "mean_from_the_stack_with_no_layer": -0.912}, "r2SCAN": {"vacuum_step_hafnia_less_silica_eV": 2.001, "slab_gap_eV": 1.928, "highest_filled_state_shares": {"Si": 0.0, "O": 0.95, "Hf": 0.05, "Sr": 0.0, "Ba": 0.0}, "lowest_empty_state_shares": {"Si": 0.23, "O": 0.7, "Hf": 0.0, "Sr": 0.01, "Ba": 0.07}, "threshold_shift_V": -3.397, "largest_force_left_eV_per_angstrom": 0.102, "dopants": {"Ba": {"effective_coordination_number": 5.1, "oxygen_bond_angstrom": 2.631, "share_of_its_oxygens_on_Si": 0.22, "share_of_its_oxygens_on_Hf": 0.78}, "Sr": {"effective_coordination_number": 4.94, "oxygen_bond_angstrom": 2.503, "share_of_its_oxygens_on_Si": 0.27, "share_of_its_oxygens_on_Hf": 0.73}}, "Si_O_Si_bridges": 46, "oxygens_on_one_Si": 4, "O_O_bonds": 0}, "structure_from_the_learned_potentials": {"cell_angstrom": [10.5, 10.5, 29.0], "elements": "Si O O Si O O O O O O O O O O Si O O O O Si O Si O Si O O O Si O O Si O Si Si O O O O O Si O O Si Si Si Si Si O O O O O O Si Si O O O Si Si Si Si O O O O O O Si Si O O O O Hf O O Hf Hf O O Hf O O O O O Hf Hf O O Hf Hf O O Hf O O O O O Hf O O O Hf Hf Hf O O Hf O O O Hf O O O O O O O O Hf O Hf Hf Hf Hf O O O O O O O O Hf Hf Hf Hf O O O O O Sr O Sr Sr O O Ba Ba Ba Ba Sr O O O", "tags": "1001111100110100100000001010110110011001000101000001100100111100111110012212212222211111122211212111212122211212122211221122112121112212122211111111111111111111", "positions_angstrom": [[5.586, 5.163, 9.699], [6.033, 1.217, 6.117], [3.886, 8.082, 8.433], [4.191, 2.593, 10.819], [0.996, 1.412, 11.77], [0.679, 6.622, 11.646], [10.214, 0.121, 9.795], [7.021, 4.585, 10.198], [4.447, 2.524, 7.843], [1.002, 2.716, 5.08], [1.357, 4.026, 11.596], [7.929, 2.249, 11.31], [8.086, 0.843, 7.802], [1.441, 7.799, 9.522], [3.244, 1.565, 8.373], [6.092, 9.52, 7.649], [4.515, 4.113, 10.332], [9.304, 9.105, 7.852], [6.905, 5.936, 5.845], [1.547, 9.244, 5.684], [5.449, 5.414, 8.096], [9.769, 4.477, 8.312], [0.288, 3.91, 7.212], [2.596, 6.413, 5.807], [6.704, 0.09, 12.531], [10.462, 9.365, 5.404], [7.69, 10.35, 10.091], [6.982, 0.121, 6.819], [3.429, 2.54, 12.267], [5.514, 1.626, 10.778], [2.14, 1.703, 5.695], [9.265, 4.652, 11.502], [4.828, 7.91, 11.153], [4.805, 9.402, 8.62], [7.857, 9.764, 5.751], [9.021, 3.323, 9.181], [3.271, 7.544, 11.444], [8.753, 5.523, 7.622], [1.642, 5.239, 5.209], [1.735, 2.682, 12.492], [5.622, 3.816, 5.944], [9.032, 7.354, 5.788], [8.516, 5.862, 6.058], [6.966, 0.914, 11.172], [4.952, 2.414, 6.293], [0.239, 0.036, 11.391], [9.152, 8.893, 6.216], [4.192, 6.049, 5.787], [2.104, 0.169, 5.143], [2.278, 7.878, 5.102], [9.487, 4.816, 5.197], [3.004, 1.98, 9.887], [1.357, 9.3, 11.589], [5.515, 5.344, 6.46], [2.284, 7.912, 8.184], [5.127, 9.232, 10.218], [2.138, 6.531, 7.362], [2.01, 1.713, 7.331], [8.883, 10.382, 8.878], [1.717, 7.815, 11.097], [0.306, 5.099, 11.054], [8.28, 3.659, 10.591], [3.814, 0.082, 8.211], [1.738, 9.137, 7.287], [0.186, 5.251, 9.448], [9.613, 10.051, 12.39], [5.523, 6.614, 10.448], [1.452, 2.794, 14.027], [6.419, 9.274, 13.557], [0.465, 4.179, 5.622], [3.65, 2.209, 5.345], [7.743, 8.435, 13.926], [7.267, 10.154, 23.854], [2.019, 3.143, 23.871], [10.163, 9.984, 18.422], [2.019, 10.148, 23.859], [4.462, 6.64, 23.92], [2.753, 8.73, 19.779], [5.891, 3.143, 22.38], [9.706, 3.147, 23.917], [7.266, 3.15, 23.847], [0.646, 10.148, 22.387], [9.708, 6.65, 23.911], [4.722, 4.553, 18.66], [1.585, 8.806, 18.08], [9.319, 10.37, 16.604], [5.943, 0.032, 20.286], [2.981, 10.447, 17.232], [10.072, 4.631, 19.36], [2.019, 6.65, 23.87], [4.462, 3.138, 23.915], [0.648, 3.149, 22.396], [6.774, 4.8, 19.566], [0.862, 6.115, 19.829], [10.032, 4.898, 22.102], [7.888, 1.423, 19.898], [2.055, 8.396, 21.907], [8.383, 9.916, 19.544], [9.723, 1.424, 18.991], [4.127, 9.039, 18.083], [7.303, 8.397, 21.902], [2.825, 4.888, 19.492], [10.03, 8.399, 22.096], [3.269, 2.854, 20.044], [2.058, 4.9, 21.914], [8.561, 8.398, 23.484], [3.311, 1.39, 23.492], [1.549, 1.742, 19.619], [3.185, 0.284, 19.62], [7.305, 4.906, 21.898], [4.796, 1.52, 19.575], [4.462, 10.14, 23.918], [3.389, 6.883, 19.79], [9.708, 10.148, 23.91], [8.558, 1.398, 23.481], [7.302, 1.399, 21.896], [1.303, 0.923, 17.722], [8.524, 5.993, 19.614], [10.03, 1.401, 22.097], [4.775, 1.391, 22.096], [0.856, 10.111, 20.244], [6.178, 6.657, 20.232], [4.78, 4.894, 22.105], [3.311, 8.39, 23.493], [0.429, 3.167, 20.478], [7.798, 7.903, 19.604], [8.558, 4.898, 23.484], [0.75, 6.917, 17.6], [5.892, 10.144, 22.385], [4.281, 1.53, 17.451], [6.038, 3.004, 20.367], [2.43, 5.838, 17.519], [2.055, 1.403, 21.908], [4.779, 8.392, 22.102], [6.645, 2.144, 15.662], [7.268, 6.649, 23.864], [5.568, 9.784, 14.777], [0.649, 6.649, 22.393], [5.897, 6.644, 22.39], [3.314, 4.891, 23.498], [5.608, 3.219, 16.933], [4.306, 3.809, 15.638], [6.961, 7.978, 17.842], [6.673, 1.697, 18.329], [10.089, 5.143, 17.372], [9.61, 7.973, 18.414], [4.442, 1.482, 14.451], [1.483, 3.613, 18.453], [0.323, 9.654, 14.814], [6.724, 10.212, 16.927], [0.292, 7.442, 15.773], [8.387, 3.455, 19.569], [4.74, 6.782, 17.268], [8.478, 7.876, 11.639], [8.32, 6.715, 16.138], [9.017, 2.506, 16.704], [2.014, 3.882, 16.151], [6.977, 4.658, 17.437], [5.631, 8.206, 12.513], [2.666, 10.395, 15.33]]}, "structure_after_r2SCAN": {"cell_angstrom": [10.5, 10.5, 29.0], "elements": "Si O O Si O O O O O O O O O O Si O O O O Si O Si O Si O O O Si O O Si O Si Si O O O O O Si O O Si Si Si Si Si O O O O O O Si Si O O O Si Si Si Si O O O O O O Si Si O O O O Hf O O Hf Hf O O Hf O O O O O Hf Hf O O Hf Hf O O Hf O O O O O Hf O O O Hf Hf Hf O O Hf O O O Hf O O O O O O O O Hf O Hf Hf Hf Hf O O O O O O O O Hf Hf Hf Hf O O O O O Sr O Sr Sr O O Ba Ba Ba Ba Sr O O O", "tags": "1001111100110100100000001010110110011001000101000001100100111100111110012212212222211111122211212111212122211212122211221122112121112212122211111111111111111111", "positions_angstrom": [[5.561, 5.187, 9.715], [6.033, 1.217, 6.117], [3.886, 8.082, 8.433], [4.155, 2.618, 10.804], [0.979, 1.482, 11.659], [0.635, 6.65, 11.627], [10.173, 0.158, 9.781], [7.006, 4.626, 10.185], [4.447, 2.524, 7.843], [1.002, 2.716, 5.08], [1.361, 4.084, 11.505], [7.885, 2.279, 11.275], [8.086, 0.843, 7.802], [1.44, 7.806, 9.512], [3.244, 1.565, 8.373], [6.092, 9.52, 7.649], [4.48, 4.135, 10.307], [9.304, 9.105, 7.852], [6.905, 5.936, 5.845], [1.547, 9.244, 5.684], [5.449, 5.414, 8.096], [9.769, 4.477, 8.312], [0.288, 3.91, 7.212], [2.596, 6.413, 5.807], [6.62, 0.16, 12.47], [10.462, 9.365, 5.404], [7.643, 10.377, 10.066], [6.982, 0.121, 6.819], [3.373, 2.589, 12.226], [5.478, 1.666, 10.676], [2.14, 1.703, 5.695], [9.255, 4.641, 11.481], [4.786, 7.945, 11.175], [4.805, 9.402, 8.62], [7.857, 9.764, 5.751], [8.996, 3.334, 9.156], [3.216, 7.626, 11.452], [8.753, 5.523, 7.622], [1.642, 5.239, 5.209], [1.68, 2.748, 12.424], [5.622, 3.816, 5.944], [9.032, 7.354, 5.788], [8.516, 5.862, 6.058], [6.911, 0.955, 11.13], [4.952, 2.414, 6.293], [0.183, 0.114, 11.387], [9.152, 8.893, 6.216], [4.192, 6.049, 5.787], [2.104, 0.169, 5.143], [2.278, 7.878, 5.102], [9.487, 4.816, 5.197], [2.972, 2.005, 9.86], [1.226, 9.327, 11.545], [5.515, 5.344, 6.46], [2.284, 7.912, 8.184], [5.103, 9.248, 10.209], [2.138, 6.531, 7.362], [2.01, 1.713, 7.331], [8.851, 10.376, 8.895], [1.659, 7.857, 11.1], [0.274, 5.138, 11.027], [8.254, 3.68, 10.57], [3.814, 0.082, 8.211], [1.738, 9.137, 7.287], [0.163, 5.281, 9.418], [9.526, 10.244, 12.394], [5.433, 6.627, 10.459], [1.355, 2.86, 13.941], [6.171, 9.483, 13.575], [0.465, 4.179, 5.622], [3.65, 2.209, 5.345], [7.506, 8.748, 14.089], [6.544, 10.54, 23.831], [1.296, 3.529, 23.848], [9.46, 10.336, 18.442], [1.297, 10.534, 23.836], [3.74, 7.026, 23.897], [2.067, 9.077, 19.813], [5.169, 3.529, 22.357], [8.984, 3.533, 23.894], [6.544, 3.537, 23.824], [-0.076, 10.535, 22.364], [8.986, 7.036, 23.888], [4.034, 4.896, 18.64], [0.908, 9.148, 18.077], [8.604, 10.733, 16.624], [5.236, 0.426, 20.256], [2.303, 10.76, 17.288], [9.368, 4.992, 19.325], [1.296, 7.036, 23.847], [3.74, 3.524, 23.892], [-0.074, 3.536, 22.373], [6.065, 5.167, 19.575], [0.157, 6.47, 19.755], [9.309, 5.284, 22.079], [7.175, 1.797, 19.901], [1.333, 8.782, 21.885], [7.663, 10.284, 19.51], [9.033, 1.788, 18.999], [3.466, 9.391, 18.149], [6.581, 8.784, 21.88], [2.102, 5.231, 19.479], [9.307, 8.785, 22.073], [2.545, 3.226, 20.006], [1.336, 5.287, 21.892], [7.839, 8.784, 23.462], [2.588, 1.777, 23.47], [0.815, 2.098, 19.598], [2.464, 0.66, 19.59], [6.582, 5.292, 21.875], [4.081, 1.899, 19.562], [3.739, 10.527, 23.895], [2.675, 7.228, 19.772], [8.986, 10.534, 23.887], [7.836, 1.784, 23.458], [6.579, 1.785, 21.873], [0.591, 1.243, 17.673], [7.81, 6.354, 19.547], [9.308, 1.788, 22.074], [4.053, 1.778, 22.073], [0.142, 10.478, 20.222], [5.469, 7.034, 20.204], [4.058, 5.28, 22.082], [2.588, 8.776, 23.47], [-0.255, 3.566, 20.448], [7.094, 8.268, 19.621], [7.836, 5.284, 23.462], [0.088, 7.273, 17.568], [5.17, 10.53, 22.362], [3.59, 1.875, 17.405], [5.333, 3.368, 20.342], [1.746, 6.164, 17.491], [1.332, 1.789, 21.885], [4.056, 8.778, 22.079], [5.959, 2.486, 15.644], [6.546, 7.036, 23.841], [5.154, 10.033, 14.629], [-0.073, 7.035, 22.37], [5.175, 7.03, 22.367], [2.591, 5.278, 23.475], [4.932, 3.591, 16.929], [3.657, 4.194, 15.621], [6.255, 8.354, 17.868], [5.988, 2.076, 18.303], [9.412, 5.505, 17.328], [8.926, 8.322, 18.381], [3.825, 1.72, 14.616], [0.752, 3.942, 18.396], [-0.289, 10.023, 14.979], [6.065, 10.554, 16.978], [-0.338, 7.75, 15.704], [7.682, 3.818, 19.531], [4.052, 7.141, 17.311], [8.496, 7.976, 12.063], [7.632, 7.032, 16.279], [8.311, 2.879, 16.779], [1.369, 4.218, 16.129], [6.292, 5.017, 17.417], [5.576, 8.264, 12.526], [2.11, 10.595, 15.376]]}, "run_times": ["melt and quench of 2 cells with the learned potential PET-MAD, 64 runs (160 atoms): 2,020 to 5,320 s each on 4 vCPUs (AMD EPYC, Intel Xeon).", "r²SCAN relaxation, 127 runs (160 atoms): 115 to 1,219 s each on 16 vCPUs (AMD EPYC, Intel Xeon).", "HSE06 single point, 4 runs (160 atoms): 393 to 486 s each on 16 vCPUs (AMD EPYC)."]}